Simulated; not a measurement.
{"material": "Mg(0001) on LiF(110) (rock salt structure)", "family": "metal films on oxides and halides", "design": {"metal": "Mg(0001)", "substrate": "LiF(110)"}, "interface": "Mg(0001) on LiF(110) (rock salt structure)", "metal_structure": "hcp", "model": "A clean film on a clean face, at 0 K. It is strained to a common cell with at least six of its atoms to a layer, and never to a smaller one or a multiple of that, even where the two lattices match, so it usually meets the face at many different sites. The work of adhesion is the work to part them, or twice the metal's surface energy if that is less. The contact angle follows from it by the Young–Dupré equation.", "method": "r²SCAN+rVV10 with PAW at 450 eV, in the DFT code. The learned potential PET-MAD searched for the face's reconstruction and the film's placing, and DFT relaxed the lowest that it found, with the ceramic's lower half held and the film's outer layers rigid. There is no dipole correction. Each material's crystal and surface energy, and an insulator's band edges, were calculated once beforehand, and aren't among this design's timed runs.", "check_against_measurements": {"summary": "The work of adhesion was compared with published wetting, mostly read at second hand (Harding 1970, Ogino 1973, Li 1992, Gladkikh 2015, and others). Nearly all is of liquid drops, whose works were divided by 0.78, the median ratio of the liquids' measured tensions to the calculated surface energies. On 46 pairs, changes were 0.73 J/m² off, against 0.84 for predicting none, but changes of substrate alone were no better than predicting none, and Fe, Co and Ni on silica came out about 1 J/m² too low. So the least change is supported only for a change of metal. A single contact angle, fitted to all pairs, does better, at 0.60. Pairs that reacted in the laboratory were left out, though some are allowed here, such as Ti on MgO. The angle was not scored, and the height and the barrier are unchecked. Three pairs that were found later, on Y₂O₃ and BaTiO₃, were missed by 0.4 to 0.6 J/m², and leave those figures nearly as they are. Only 16 of the listed crystals were compared, so the rest are unchecked, as are films of Sb, Bi and compounds.", "properties": {"work of adhesion": {"bar": "missed, with an error in a change of 0.73 J/m² where at most 0.45 was allowed, and 73% of signs right where 80% were needed", "least_change_taken_as_resolved": "0.8 J/m²"}}, "failed": {"a work of adhesion's change between two substrates": "an error in a change of 0.68 J/m², against a bar of 0.45 and 0.60 for predicting no change"}}, "work_of_adhesion_J_per_m2": 0.44, "work_to_part_J_per_m2": 0.44, "work_to_part_before_sides_relax_J_per_m2": 0.69, "work_to_part_by_PET_MAD_J_per_m2": 0.48, "given_back_as_sides_relax_J_per_m2": {"film": 0.17, "ceramic": 0.09}, "contact_angle_degrees": 110, "metal_surface_energy_J_per_m2": 0.66, "ceramic_surface_energy_mean_of_both_faces_J_per_m2": 1.05, "first_layer_above_highest_ceramic_atom_angstrom": 2.48, "first_layer_to_nearest_ceramic_atom": {"Mg–F": {"least_angstrom": 2.08, "mean_angstrom": 2.84, "film_atoms": 9, "film_atoms_near_the_least": 4, "near_means_within_angstrom": 0.35}, "Mg–Li": {"least_angstrom": 2.86, "mean_angstrom": 2.98, "film_atoms": 9, "film_atoms_near_the_least": 9, "near_means_within_angstrom": 0.35}}, "in_the_top_angstrom_of_a_cell_of_the_bare_face": "1 F and 1 Li", "area_angstrom2": 78.1, "film_principal_strains": [0.0423, -0.0512], "angle_as_laid_between_film_shortest_in_plane_bond_and_face_shortest_repeat_degrees": 25.2, "k_mesh": [3, 3, 1], "electron_barrier_with_HSE06_edges_eV": 4.68, "ceramic_HSE06_gap_on_its_mesh_eV": 11.8, "barrier_range_over_the_middle_atoms_eV": 0.29, "barrier_definition": "The bulk's HSE06 conduction edge, lined up on the electrostatic potential at the slab's middle atoms, less the slab's r²SCAN+rVV10 Fermi level. The range is the span of those atoms' line-ups. That span is between single sites of a thin, relaxed slab, and isn't the mean's error. In 173 test designs the innermost atoms alone moved the mean by at most about 0.25 eV.", "bulk_HSE06_and_r2SCAN_edges_seconds_on_16_CPUs": 9, "structure_relaxed_by_PET_MAD": {"cell_angstrom": [[2.81, 7.946, 0.0], [-8.428, 3.973, 0.0], [0.0, 0.0, 28.562]], "elements": ["F", "F", "F", "F", "F", "F", "F", "Li", "Li", "Li", "Li", "Li", "Li", "Li", "F", "F", "F", "F", "F", "F", "F", "Li", "Li", "Li", "Li", "Li", "Li", "Li", "F", "F", "F", "F", "F", "F", "F", "Li", "Li", "Li", "Li", "Li", "Li", "Li", "F", "F", "F", "F", "F", "F", "F", "Li", "Li", "Li", "Li", "Li", "Li", "Li", "F", "F", "F", "F", "F", "F", "F", "Li", "Li", "Li", "Li", "Li", "Li", "Li", "F", "F", "F", "F", "F", "F", "F", "Li", "Li", "Li", "Li", "Li", "Li", "Li", "Mg", "Mg", "Mg", "Mg", "Mg", "Mg", "Mg", "Mg", "Mg", "Mg", "Mg", "Mg", "Mg", "Mg", "Mg", "Mg", "Mg", "Mg", "Mg", "Mg", "Mg", "Mg", "Mg", "Mg", "Mg", "Mg", "Mg", "Mg", "Mg", "Mg", "Mg", "Mg", "Mg", "Mg", "Mg", "Mg"], "positions_angstrom": [[-5.622, 5.961, 5.5], [-5.622, 9.934, 5.5], [-2.813, 5.961, 5.5], [-2.813, 9.934, 5.5], [-0.003, 1.988, 5.5], [-0.003, 5.961, 5.5], [-2.813, 1.988, 5.5], [-5.62, 3.967, 5.62], [-5.62, 7.94, 5.62], [-2.81, 3.967, 5.62], [-2.81, 7.94, 5.62], [-5.62, 11.913, 5.62], [-0.001, 3.967, 5.62], [-0.001, 7.94, 5.62], [-4.217, 3.974, 6.854], [-4.217, 7.948, 6.854], [-1.407, 3.974, 6.854], [-1.407, 7.948, 6.854], [-7.026, 3.974, 6.854], [1.402, 3.974, 6.854], [1.402, 7.948, 6.854], [-4.218, 5.958, 6.802], [-4.218, 9.931, 6.802], [-1.409, 5.958, 6.802], [-1.409, 9.931, 6.802], [-7.028, 5.958, 6.802], [1.401, 5.958, 6.802], [-1.409, 1.984, 6.802], [-5.619, 5.96, 8.314], [-5.619, 9.933, 8.314], [-2.81, 5.96, 8.314], [-2.81, 9.933, 8.314], [0.0, 1.987, 8.314], [-0.0, 5.96, 8.314], [-2.81, 1.987, 8.314], [-5.619, 3.973, 8.314], [-5.619, 7.946, 8.314], [-2.81, 3.973, 8.314], [-2.81, 7.946, 8.314], [0.0, 0.0, 8.314], [0.0, 3.973, 8.314], [0.0, 7.946, 8.314], [-4.218, 3.972, 9.785], [-4.216, 7.947, 9.725], [-1.404, 3.984, 9.713], [-1.416, 7.939, 9.781], [-7.019, 3.976, 9.786], [1.416, 3.981, 9.781], [1.404, 7.94, 9.711], [-4.218, 5.954, 9.65], [-4.211, 9.941, 9.647], [-1.406, 5.956, 9.64], [-4.21, 1.99, 9.629], [-7.029, 5.956, 9.628], [1.407, 5.966, 9.643], [-1.404, 1.988, 9.62], [-5.586, 5.937, 11.196], [-5.627, 9.96, 11.218], [-2.812, 5.94, 11.218], [-2.842, 9.951, 11.189], [0.021, 2.004, 11.112], [0.004, 5.965, 11.21], [-2.837, 1.975, 11.115], [-5.612, 3.971, 11.205], [-5.604, 7.968, 11.149], [-2.791, 3.952, 11.15], [-2.836, 7.928, 11.141], [2.784, 7.977, 11.149], [-0.021, 3.982, 11.137], [0.028, 7.945, 11.132], [-4.228, 3.76, 12.754], [-4.218, 7.959, 12.443], [-1.404, 3.927, 12.444], [-1.425, 7.986, 12.713], [-7.041, 4.167, 12.763], [1.408, 3.897, 12.705], [1.397, 8.02, 12.438], [-4.2, 6.108, 12.452], [-4.23, 9.82, 12.44], [-1.399, 5.817, 12.441], [-1.401, 9.862, 12.329], [-7.028, 6.005, 12.324], [1.399, 6.14, 12.452], [-1.406, 2.005, 12.342], [-4.371, 12.412, 14.784], [-4.23, 9.441, 15.471], [-1.489, 14.341, 15.479], [-7.136, 13.852, 15.43], [-7.097, 10.743, 15.465], [-4.233, 15.702, 14.708], [-9.791, 15.372, 14.765], [-9.877, 12.076, 14.73], [-7.027, 16.976, 15.442], [-5.306, 14.301, 17.796], [-5.29, 11.202, 17.875], [-2.571, 16.009, 17.887], [-8.191, 15.581, 17.867], [-8.147, 12.445, 17.908], [-5.341, 17.332, 17.996], [-2.576, 12.885, 17.864], [-10.875, 13.832, 17.862], [-8.124, 18.724, 17.878], [-4.283, 12.605, 20.499], [-4.283, 9.515, 20.499], [-1.474, 14.371, 20.499], [-7.093, 13.93, 20.499], [-7.093, 10.839, 20.499], [-4.283, 15.696, 20.499], [-9.902, 15.254, 20.499], [-9.902, 12.164, 20.499], [-7.093, 17.02, 20.499], [-5.22, 14.077, 23.062], [-5.22, 10.986, 23.062], [-2.41, 15.843, 23.062], [-8.029, 15.401, 23.062], [-8.029, 12.311, 23.062], [-5.22, 17.167, 23.062], [-2.41, 12.752, 23.062], [-10.839, 13.635, 23.062], [-8.029, 18.492, 23.062]]}, "structure_relaxed_by_DFT": {"cell_angstrom": [[2.81, 7.946, 0.0], [-8.428, 3.973, 0.0], [0.0, 0.0, 28.562]], "elements": ["F", "F", "F", "F", "F", "F", "F", "Li", "Li", "Li", "Li", "Li", "Li", "Li", "F", "F", "F", "F", "F", "F", "F", "Li", "Li", "Li", "Li", "Li", "Li", "Li", "F", "F", "F", "F", "F", "F", "F", "Li", "Li", "Li", "Li", "Li", "Li", "Li", "F", "F", "F", "F", "F", "F", "F", "Li", "Li", "Li", "Li", "Li", "Li", "Li", "F", "F", "F", "F", "F", "F", "F", "Li", "Li", "Li", "Li", "Li", "Li", "Li", "F", "F", "F", "F", "F", "F", "F", "Li", "Li", "Li", "Li", "Li", "Li", "Li", "Mg", "Mg", "Mg", "Mg", "Mg", "Mg", "Mg", "Mg", "Mg", "Mg", "Mg", "Mg", "Mg", "Mg", "Mg", "Mg", "Mg", "Mg", "Mg", "Mg", "Mg", "Mg", "Mg", "Mg", "Mg", "Mg", "Mg", "Mg", "Mg", "Mg", "Mg", "Mg", "Mg", "Mg", "Mg", "Mg"], "positions_angstrom": [[-5.622, 5.961, 5.5], [-5.622, 9.934, 5.5], [-2.813, 5.961, 5.5], [-2.813, 9.934, 5.5], [-0.003, 1.988, 5.5], [-0.003, 5.961, 5.5], [-2.813, 1.988, 5.5], [-5.62, 3.967, 5.62], [-5.62, 7.94, 5.62], [-2.81, 3.967, 5.62], [-2.81, 7.94, 5.62], [-5.62, 11.913, 5.62], [-0.001, 3.967, 5.62], [-0.001, 7.94, 5.62], [-4.217, 3.974, 6.854], [-4.217, 7.948, 6.854], [-1.407, 3.974, 6.854], [-1.407, 7.948, 6.854], [-7.026, 3.974, 6.854], [1.402, 3.974, 6.854], [1.402, 7.948, 6.854], [-4.218, 5.958, 6.802], [-4.218, 9.931, 6.802], [-1.409, 5.958, 6.802], [-1.409, 9.931, 6.802], [-7.028, 5.958, 6.802], [1.401, 5.958, 6.802], [-1.409, 1.984, 6.802], [-5.619, 5.96, 8.314], [-5.619, 9.933, 8.314], [-2.81, 5.96, 8.314], [-2.81, 9.933, 8.314], [0.0, 1.987, 8.314], [0.0, 5.96, 8.314], [-2.81, 1.987, 8.314], [-5.619, 3.973, 8.314], [-5.619, 7.946, 8.314], [-2.81, 3.973, 8.314], [-2.81, 7.946, 8.314], [0.0, 0.0, 8.314], [0.0, 3.973, 8.314], [0.0, 7.946, 8.314], [-4.22, 3.972, 9.723], [-4.216, 7.946, 9.667], [-1.404, 3.977, 9.659], [-1.416, 7.94, 9.722], [-7.023, 3.971, 9.724], [1.413, 3.979, 9.722], [1.402, 7.942, 9.66], [-4.214, 5.958, 9.678], [-4.217, 9.932, 9.68], [-1.406, 5.946, 9.674], [-4.217, 1.991, 9.654], [-7.022, 5.954, 9.654], [1.406, 5.973, 9.676], [-1.404, 1.986, 9.661], [-5.605, 5.94, 11.125], [-5.617, 9.948, 11.154], [-2.816, 5.939, 11.147], [-2.832, 9.946, 11.132], [0.015, 2.0, 11.078], [-0.0, 5.96, 11.14], [-2.832, 1.975, 11.082], [-5.627, 3.969, 11.214], [-5.616, 7.965, 11.147], [-2.808, 3.954, 11.154], [-2.82, 7.921, 11.146], [2.803, 7.964, 11.157], [-0.01, 3.979, 11.144], [0.004, 7.941, 11.144], [-4.227, 3.838, 12.625], [-4.218, 7.937, 12.358], [-1.406, 3.941, 12.36], [-1.418, 7.966, 12.588], [-7.042, 4.111, 12.626], [1.402, 3.935, 12.592], [1.398, 7.985, 12.357], [-4.213, 6.051, 12.441], [-4.219, 9.819, 12.449], [-1.403, 5.83, 12.426], [-1.402, 9.886, 12.317], [-7.03, 5.999, 12.309], [1.401, 6.101, 12.432], [-1.405, 1.989, 12.387], [-4.37, 12.43, 14.733], [-4.216, 9.481, 15.458], [-1.491, 14.372, 15.444], [-7.136, 13.876, 15.42], [-7.095, 10.752, 15.442], [-4.257, 15.701, 14.668], [-9.799, 15.397, 14.725], [-9.869, 12.105, 14.673], [-7.046, 17.01, 15.425], [-5.3, 14.284, 17.82], [-5.293, 11.205, 17.875], [-2.573, 16.004, 17.869], [-8.184, 15.58, 17.864], [-8.157, 12.427, 17.895], [-5.333, 17.306, 17.978], [-2.564, 12.867, 17.838], [-10.876, 13.82, 17.884], [-8.113, 18.724, 17.873], [-4.276, 12.603, 20.469], [-4.276, 9.513, 20.469], [-1.467, 14.369, 20.469], [-7.086, 13.928, 20.469], [-7.086, 10.838, 20.469], [-4.276, 15.694, 20.469], [-9.895, 15.252, 20.469], [-9.895, 12.162, 20.469], [-7.086, 17.018, 20.469], [-5.213, 14.075, 23.032], [-5.213, 10.985, 23.032], [-2.403, 15.841, 23.032], [-8.022, 15.399, 23.032], [-8.022, 12.309, 23.032], [-5.213, 17.165, 23.032], [-2.403, 12.75, 23.032], [-10.832, 13.634, 23.032], [-8.022, 18.49, 23.032]]}, "run_times": ["search of a film's placings with PET-MAD (120 atoms): 99 s on 16 vCPUs (Intel Xeon).", "r²SCAN+rVV10 relaxation of a slab, 5 runs (36 to 120 atoms): 23 to 177 s each on 16 vCPUs (AMD EPYC, Intel Xeon).", "r²SCAN+rVV10 levels of a slab (120 atoms): 31 s on 16 vCPUs (AMD EPYC)."]}